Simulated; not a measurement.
{"formula": "LaHfNbIr2", "space_group": "I-4m2", "property": "relaxed structure and formation energy", "method": {"name": "r²SCAN", "program": "dft", "known_error": "On alloys and other crystals with few anions or none in our tests, it missed measured formation enthalpies by 0.05 eV per atom and volumes by 1.5% on average. Its competing phases and elements may have used any of our builds. Put on one zero, their energies agreed within 0.13 meV per atom in nine of ten, but about one magnetic run in fifty ended in another state."}, "notes": ["A learned potential took the relaxation's first steps, and DFT finished it. No distortion of lower symmetry was looked for, except any that an order of spins or orbitals brings, so the crystal may be unstable against one.", "The values with spin–orbit coupling rest on a further run, with no atom moved. All the others leave it out.", "The hull is built from a list of measured and predicted phases of these elements, in the same method. Most of those were relaxed by a learned potential and then loosely by DFT, which in a few left the potential's cell as it was.", "In our tests the cohesive energies of 22 transition metals missed by 0.4 eV per atom on average, and a compound carries its elements' errors in proportion.", "The states at the Fermi level are averaged over about 0.1 eV.", "Our list of phases has no other structure of this formula, so none was compared."], "structure": {"cell": {"a": 4.504, "c": 10.736}, "sites": [["La", "2a", 0, 0, 0], ["Hf", "2c", 0, 0.5, 0.25], ["Nb", "2d", 0, 0.5, 0.75], ["Ir", "4e", 0, 0, 0.376]], "relaxed_in": "r²SCAN", "before_relaxation": {"source": "a calculated one from the Alexandria database", "space_group": "I-4m2", "cell": {"a": 4.512, "c": 10.806}, "sites": [["La", "2a", 0, 0, 0], ["Hf", "2c", 0, 0.5, 0.25], ["Nb", "2d", 0, 0.5, 0.75], ["Ir", "4e", 0, 0, 0.3763]]}}, "values": {"formation_energy_eV_per_atom": -0.782, "energy_above_hull_meV_per_atom": 17, "cohesive_energy_eV_per_atom": 6.98, "band_gap_eV": 0.0, "states_at_fermi_level_per_eV_per_atom": 0.53, "unenhanced_sommerfeld_coefficient_mJ_per_K2_per_mol_of_atoms": 1.26, "density_g_per_cm3": 12.12, "volume_Å3_per_atom": 21.78, "magnetic_order": "none", "formation_energy_with_spin_orbit_eV_per_atom": -0.787, "band_gap_with_spin_orbit_eV": 0.0, "states_at_fermi_level_with_spin_orbit_per_eV_per_atom": 0.55, "dimensions_of_bonding": 3, "is_polar": false, "nearest_neighbours_Å": {"Hf–Ir": 2.63, "Nb–Ir": 2.63, "La–Ir": 3.45}, "neighbours": {"La": "8 Ir at 3.45 Å, 4 Hf at 3.50 Å and 4 Nb at 3.50 Å", "Hf": "4 Ir at 2.63 Å, 4 Nb at 3.18 Å and 4 La at 3.50 Å [distorted cuboctahedron]", "Nb": "4 Ir at 2.63 Å, 4 Hf at 3.18 Å and 4 La at 3.50 Å [distorted cuboctahedron]", "Ir": "2 Hf at 2.63 Å, 2 Nb at 2.63 Å, 1 Ir at 2.66 Å and 4 La at 3.45 Å"}, "lowest_mixture_of_other_formulas": [{"formula": "HfIr", "space_group": "Cmcm", "share_of_atoms": 0.4, "formation_energy_eV_per_atom": -1.053, "structure_is_by_analogy": true}, {"formula": "Nb3Ir", "space_group": "Pm-3n", "share_of_atoms": 0.267, "formation_energy_eV_per_atom": -0.487, "structure_is_from": "the Materials Project"}, {"formula": "La5Ir3", "space_group": "P4/ncc", "share_of_atoms": 0.178, "formation_energy_eV_per_atom": -0.729, "structure_is_from": "the Materials Project"}, {"formula": "La4Ir3", "space_group": "I-43d", "share_of_atoms": 0.156, "formation_energy_eV_per_atom": -0.76, "structure_is_by_analogy": true}], "energy_above_that_mixture_meV_per_atom": 17}, "notes_on_the_results": {"notes": ["The formation energy is relative to double hcp La, hcp Hf, bcc Nb and fcc Ir.", "No lower state came from starting with parallel or opposed spins."]}, "run_times": {"relaxation_and_ground_state": ["The learned potential PET-MAD, first guess at the structure, which DFT may not use (5 atoms): 18 s on 4 vCPUs (AMD EPYC).", "r²SCAN single point, 8 runs: from 9 s (5 atoms, 288 k-points, light settings) to 39 s (10 atoms, 144 k-points, spin-polarised, light settings) on 4 vCPUs (AMD EPYC), summing to 2.6 min.", "r²SCAN single point (10 atoms, 144 k-points, spin-polarised, light settings): 18 s on 16 vCPUs (AMD EPYC).", "r²SCAN relaxation (5 atoms, 400 k-points, 5 steps): 24 s on 4 vCPUs (AMD EPYC).", "r²SCAN relaxation (5 atoms, 864 k-points, 5 steps): 13 s on 16 vCPUs (AMD EPYC).", "r²SCAN single point with band energies (5 atoms, 400 k-points, bands at 184 k-points): 28 s on 4 vCPUs (AMD EPYC).", "r²SCAN single point with density of states (5 atoms, 243 k-points, 1,944-point k-mesh for the density of states): 20 s on 4 vCPUs (AMD EPYC).", "r²SCAN+SOC single point with density of states (5 atoms, 243 k-points, 1,944-point k-mesh for the density of states): 19 s on 16 vCPUs (AMD EPYC).", "Together these used 30 vCPU-minutes."]}}